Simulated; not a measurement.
{"formula": "Ag6Mo10O33", "space_group": "P-1", "property": "point defect", "of": {"defect": "V on Mo's site", "site": ["Mo", "2i", 0.182, -0.0007, 0.6842]}, "method": {"name": "HSE06 supercell at one k-point, with the atoms held where r²SCAN left them after a search in PBEsol, and corrected for its size", "program": "VASP 6.6.1, with our DFT code for the band gap and the permittivities, and pydefect 0.10.1 for the correction", "known_error": "Twelve levels of V to Ni in five semiconductors, none an oxide or halide, lay 0.2 eV too near the valence band on average and up to 0.75."}, "notes": ["VASP then ran HSE06 on four of the defect's structures and on the perfect cell, with the atoms held. Those are the states that were stable in r²SCAN or might become so, with any other spin that lay lowest in PBEsol but that neither of the two could hold, and the hybrid hasn't tested any other charge. The valence-band top is the perfect cell's highest level, moved by r²SCAN's step from its k-point to the true top, and the gap of 3.1 eV is HSE06's by our DFT code.", "This V has no valence electron left to give once the defect's charge is −1, so at +1 the further holes are on the host's atoms. Only the nearest neighbours are listed, so longer bonds may be left out.", "In such a compound of Mo, HSE06's gap may be too wide as well as too narrow, and the levels' depths err with it.", "The remaining notes are on the crystal's structure and ground state.", "r²SCAN puts Cu's and Ag's filled d levels too high, so such a compound's gap is typically 0.8 to 1.5 eV too narrow, and can close."], "caution": "Some of these results are doubtful; see the notes after them.", "values": {"host_band_gap_eV": 3.12, "stable_charges": null, "transition_levels": [{"charges": "+1/0", "above_valence_band_eV": null, "below_conduction_band_eV": null}, {"charges": "0/-1", "above_valence_band_eV": null, "below_conduction_band_eV": null}]}, "structure": {"cell": {"a": 7.527, "b": 8.18, "c": 11.269, "alpha": 83.68, "beta": 77.36, "gamma": 74.75}, "sites": [["Ag", "2i", 0.1606, 0.478, 0.2098], ["Ag", "2i", 0.347, 0.0146, 0.2474], ["Ag", "2i", 0.494, 0.4472, 0.7621], ["Mo", "2i", 0.0678, 0.7647, 0.5074], ["Mo", "2i", 0.1505, 0.2041, 0.97], ["Mo", "2i", 0.182, -0.0007, 0.6842], ["Mo", "2i", 0.2904, 0.797, 0.9836], ["Mo", "2i", 0.4348, 0.2281, 0.4922], ["O", "1a", 0, 0, 0], ["O", "2i", 0.0302, 0.0115, 0.3764], ["O", "2i", 0.0373, 0.6201, 0.6264], ["O", "2i", 0.0993, 0.1713, 0.7742], ["O", "2i", 0.1054, 0.6686, 0.0218], ["O", "2i", 0.1787, 0.2122, 0.1181], ["O", "2i", 0.1778, 0.6512, 0.3814], ["O", "2i", 0.1864, 0.1756, 0.5188], ["O", "2i", 0.215, 0.8273, 0.7879], ["O", "2i", 0.2574, 0.3539, 0.8887], ["O", "2i", 0.2937, 0.8242, 0.5303], ["O", "2i", 0.327, 0.8006, 0.1301], ["O", "2i", 0.3484, 0.0065, 0.9208], ["O", "2i", 0.3915, 0.3826, 0.5917], ["O", "2i", 0.4049, 0.3306, 0.3531], ["O", "2i", 0.4432, 0.0148, 0.6216], ["O", "2i", 0.4839, 0.6509, 0.9147]], "relaxed_in": "r²SCAN", "starting_structure": "a calculated one from the Materials Project"}, "ground_state": {"method": "r²SCAN", "program": "our DFT code", "energy_above_hull_meV_per_atom": 15, "magnetic_order": "none"}, "notes_on_the_results": {"notes": ["Charges from +1 to −1 were calculated, in a supercell of 98 atoms whose images lie 9.5 Å apart. There, at one mean-value k-point, away from Γ, VASP relaxed 15 defect structures with PBEsol, and then, with r²SCAN, the best at each charge that the defect held. A relaxation stops, often at its first step in the second functional, once it is predicted to gain under 4 meV more in the first or 8 meV in the second, and that gain is counted. One that runs out of steps may have up to 50 meV left. The size correction (after Kumagai and Oba) uses a static permittivity of 12 to 30 by axis. Of three sites it is on the one that is lowest at a charge of −1, by 0.13 and 0.19 eV in PBEsol. Its other charges were started only there, and on another site its levels may differ. Of the five sites that Mo has, only three were calculated.", "The study in r²SCAN has these doubts. A hole traps itself beside it by 0.77 eV, and in the perfect crystal by 0.72 eV, so the defect hardly binds it, and the energy and levels at a charge of 0 aren't counted. The hybrid ran only on its structures, so a level beside a charge of 0 isn't settled here either.", "As the Fermi level rises through the gap, the defect's charge seems to go from +1 to 0, then −1. (+1/0) isn't settled, and came out 0.18 eV above the valence-band top and 2.94 eV below the conduction-band bottom. (0/−1) isn't settled, and came out 0.58 eV above the valence-band top and 2.54 eV below the conduction-band bottom.", "Counting from the valence-band top, the study from r²SCAN's energies, in the same gap, has (0/−1) at 0.77 eV. That study's energy at a charge of 0 isn't plain r²SCAN's, whose self-interaction tends to spread a carrier. The trapped hole's energy is taken from its orbital, as calculated in the same structure without that carrier. Not all of that study's levels are settled.", "At a charge of −1, it has 4 O at 1.67 to 1.99 Å, where Mo had 4 O at 1.72 to 1.97 Å. At a charge of 0, with one unpaired electron and 49% of the atoms' spin on one Ag, it has 4 O at 1.67 to 1.98 Å, where Mo had 4 O at 1.72 to 1.97 Å, and one Ag atom has moved 1.3 Å towards the defect's site. At a charge of +1, it has 6 O at 1.82 to 1.89 Å, where Mo had 4 O at 1.72 to 1.97 Å, and lies 0.5 Å off the site, and 2 O atoms have moved 0.6 to 0.7 Å off their sites, and two O have formed a bond of 1.45 Å.", "At a charge of −1, HSE06 leaves a force of 0.9 eV/Å, net of any in the perfect cell, on an atom, so that state might gain up to some tenths of an eV by relaxing. With self-interaction taken out, the study in r²SCAN traps a hole 0.77 eV from the valence-band top, at a charge of 0. Methods can differ by half an eV or more on such a carrier, even on one structure.", "Where V has a partly filled d or f shell, its levels are less sure, since its structures and spins come from semilocal functionals, and a hybrid too can misplace such a shell. At a charge of +1 a state with two unpaired electrons lay lowest in PBEsol, but had some of its charge in a band. So the one that was kept, with no unpaired electrons, may be an excited state, and that charge more stable than it seems.", "These further numbers aren't settled. Another state at a charge of +1 isn't counted, since a carrier is held only weakly or loosely, and a distortion that wasn't calculated might trap it. If it is counted, then by HSE06's own states, at +1, 0 and −1, the uncounted state at a charge of +1 misses being stable by 0.71 eV. The energy of so spread a hole depends on the cell. At its one k-point, the perfect crystal's highest filled level lies 0.04 eV below the valence-band top, and the hole gains up to 0.10 eV by exchange with itself.", "No starting structure put a second hole into the first one's distortion, so a state with two may lie lower than any here, which would deepen its level or add one."]}, "run_times": {"this_property": ["Our DFT code, r²SCAN single point (49 atoms, 18 k-points): 11 s on 16 vCPUs (AMD EPYC).", "Our DFT code, HSE06 single point with band energies (49 atoms, 18 k-points, bands at 4 k-points): 8.1 min on 32 vCPUs (AMD EPYC).", "Our DFT code, r²SCAN single point with band energies (49 atoms, 32 k-points, bands at 4 k-points): 18 s on 16 vCPUs (AMD EPYC).", "Our DFT code, r²SCAN DFPT Γ-point phonons, permittivity and Born charges with their ground state (49 atoms, 32 k-points, further k-points of its own for the field's response): 8.8 min on 16 vCPUs (AMD EPYC).", "Our DFT code, r²SCAN DFPT Γ-point phonons with their ground state (49 atoms, 96 k-points): 34 min on 16 vCPUs (AMD EPYC).", "pydefect, finite-size charge corrections, 26 runs: 2 to 5 s each on 4 vCPUs, summing to 82 s.", "Its runs, timed or not, include those on the perfect crystal, and the semilocal search for the defect's structures."]}}